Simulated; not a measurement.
{"formula": "Ca2CuO2Br2", "space_group": "I4/mmm", "property": "Bader charges", "method": {"name": "r²SCAN+U+rVV10 (U = 3 eV on Cu), with Bader's analysis of the density", "program": "our DFT code", "known_error": "In our tests on over 100 crystals, our DFT code's and VASP's mean charges of an element differed by 0.01 e in the median, and by about 0.3 e at most, in perchlorates, where our DFT code's match a calculation with all the electrons."}, "notes": ["A Bader charge is not an oxidation state: in a salt it's usually smaller, and in an alloy it also counts how the atoms share the space.", "Our own script averages the atoms' charges, and gives any maximum of the density on a bond between two like atoms of a non-metal or metalloid to those atoms.", "The remaining notes are on the crystal's structure and ground state.", "In our tests on ten oxides and oxychlorides of divalent Cu, the gap in r²SCAN with a U missed measured ones by 0.4 eV on average, and was from 1.0 too narrow to 0.4 too wide.", "r²SCAN+U+rVV10 can choose the wrong magnetic order, or give one to a crystal that really has none."], "structure": {"cell": {"a": 3.855, "c": 17.116}, "sites": [["Ca", "4e", 0, 0, 0.4101], ["Cu", "2a", 0, 0, 0], ["O", "4c", 0, 0.5, 0], ["Br", "4e", 0, 0, 0.1717]], "relaxed_in": "r²SCAN+U+rVV10 (U = 3 eV on Cu)", "starting_structure": "a measured one from the Crystallography Open Database"}, "values": {"mean_charges_e": {"Ca": 1.57, "Cu": 1.08, "O": -1.33, "Br": -0.78}, "mean_basin_volumes_Å3": {"Ca": 12.6, "Cu": 9.3, "O": 12.1, "Br": 34.2}}, "ground_state": {"method": "r²SCAN+U+rVV10", "program": "our DFT code", "energy_above_hull_meV_per_atom": 0, "magnetic_order": "antiferromagnetic"}, "run_times": {"this_property": ["Our DFT code, r²SCAN+U+rVV10 single point with Bader charges (14 atoms, 200 k-points, spin-polarised): 31 s on 16 vCPUs (AMD EPYC)."]}}